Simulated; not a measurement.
{"material": "Rh(111) on YAlO₃(010) (orthorhombic perovskite structure)", "family": "metal films on oxides and halides", "design": {"metal": "Rh(111)", "substrate": "YAlO3(010)"}, "interface": "Rh(111) on YAlO₃(010) (orthorhombic perovskite structure)", "metal_structure": "fcc", "model": "A clean film on a clean face, at 0 K. It is strained to a common cell with at least six of its atoms to a layer, and never to a smaller one or a multiple of that, even where the two lattices match, so it usually meets the face at many different sites. The work of adhesion is the work to part them, or twice the metal's surface energy if that is less. The contact angle follows from it by the Young–Dupré equation.", "method": "r²SCAN+rVV10 with PAW at 450 eV, in the DFT code. The learned potential PET-MAD searched for the face's reconstruction and the film's placing, and DFT relaxed the lowest that it found, with the ceramic's lower half held and the film's outer layers rigid. There is no dipole correction. The ceramic's surface energy is that of the lowest reconstruction that PET-MAD found in short searches of the face's smallest cell and of larger ones, by r²SCAN+rVV10, with its own PAW datasets and a smooth cutoff centred on 540 eV. It was relaxed on the slab's top, and the underside's share was taken off, so that the value is for a slab with it on both faces. A longer search might lower it. Each material's crystal, the ceramic's surface energy, the metal's and an insulator's band edges were calculated once beforehand, and aren't among this design's timed runs. The crystals and edges are from the DFT code, and a surface energy whose method isn't given above is from the DFT code.", "check_against_measurements": {"summary": "The work of adhesion was compared with published wetting, mostly read at second hand (Harding 1970, Ogino 1973, Li 1992, Gladkikh 2015, and others). Nearly all is of liquid drops, whose works were divided by 0.78, the median ratio of the liquids' measured tensions to the calculated surface energies. On 46 pairs, changes were 0.73 J/m² off, against 0.84 for predicting none, but changes of substrate alone were no better than predicting none, and Fe, Co and Ni on silica came out about 1 J/m² too low. So the least change is supported only for a change of metal. A single contact angle, fitted to all pairs, does better, at 0.60. Pairs that reacted in the laboratory were left out, though some are allowed here, such as Ti on MgO. The angle was not scored, and the height and the barrier are unchecked. Three pairs that were found later, on Y₂O₃ and BaTiO₃, were missed by 0.4 to 0.6 J/m², and leave those figures nearly as they are. Only 16 of the listed crystals were compared, so the rest are unchecked, as are films of Sb, Bi and compounds.", "properties": {"work of adhesion": {"bar": "missed, with an error in a change of 0.73 J/m² where at most 0.45 was allowed, and 73% of signs right where 80% were needed", "least_change_taken_as_resolved": "0.8 J/m²"}}, "failed": {"a work of adhesion's change between two substrates": "an error in a change of 0.68 J/m², against a bar of 0.45 and 0.60 for predicting no change"}}, "warnings": ["This face is polar, so half of its outermost plane was moved to the slab's other side. A real one may be compensated otherwise."], "caution": "Some of these results are doubtful; see the notes after them.", "work_of_adhesion_J_per_m2": null, "work_to_part_J_per_m2": null, "work_to_part_before_sides_relax_J_per_m2": null, "work_to_part_by_PET_MAD_J_per_m2": null, "given_back_as_sides_relax_J_per_m2": null, "contact_angle_degrees": null, "metal_surface_energy_J_per_m2": 2.67, "ceramic_surface_energy_mean_of_both_faces_J_per_m2": 1.95, "first_layer_above_highest_ceramic_atom_angstrom": 1.96, "first_layer_to_nearest_ceramic_atom": {"Rh–Al": {"least_angstrom": 2.28, "mean_angstrom": 2.88, "film_atoms": 13, "film_atoms_near_the_least": 4, "near_means_within_angstrom": 0.35}, "Rh–O": {"least_angstrom": 2.1, "mean_angstrom": 2.71, "film_atoms": 13, "film_atoms_near_the_least": 6, "near_means_within_angstrom": 0.35}, "Rh–Y": {"least_angstrom": 3.67, "mean_angstrom": 3.97, "film_atoms": 13, "film_atoms_near_the_least": 8, "near_means_within_angstrom": 0.35}}, "in_the_top_angstrom_of_a_cell_of_the_bare_face": "2 O and 1 Al, for the reconstruction under the film", "area_angstrom2": 82.3, "film_principal_strains": [0.0593, -0.0378], "angle_as_laid_between_film_shortest_in_plane_bond_and_face_shortest_repeat_degrees": 8.4, "k_mesh": [4, 3, 1], "electron_barrier_with_HSE06_edges_eV": null, "ceramic_HSE06_gap_on_its_mesh_eV": 7.38, "barrier_range_over_the_middle_atoms_eV": null, "barrier_definition": "The bulk's HSE06 conduction edge, lined up on the electrostatic potential at the slab's middle atoms, less the slab's r²SCAN+rVV10 Fermi level. The range is the span of those atoms' line-ups. That span is between single sites of a thin, relaxed slab, and isn't the mean's error. In 173 test designs the innermost atoms alone moved the mean by at most about 0.25 eV.", "bulk_HSE06_and_r2SCAN_edges_seconds_on_16_CPUs": 37, "crystals": ["YAlO₃ is indexed in Pnma, with a = 5.310 Å, b = 7.362 Å, c = 5.168 Å, as DFT relaxed it. It started from the Materials Project's entry mp-3792, which PET-MAD relaxed first."], "structure_relaxed_by_PET_MAD": {"cell_angstrom": [[5.168, 5.31, 0.0], [-10.337, 5.31, 0.0], [0.0, 0.0, 34.284]], "elements": ["Al", "Al", "Al", "O", "O", "O", "O", "O", "O", "Y", "Y", "Y", "Y", "Y", "Y", "O", "O", "O", "O", "O", "O", "O", "O", "O", "O", "O", "O", "Al", "Al", "Al", "Al", "Al", "Al", "O", "O", "O", "O", "O", "O", "Y", "Y", "Y", "Y", "Y", "Y", "O", "O", "O", "O", "O", "O", "O", "O", "O", "O", "O", "O", "Al", "Al", "Al", "Al", "Al", "Al", "O", "O", "O", "O", "O", "O", "Y", "Y", "Y", "Y", "Y", "Y", "O", "O", "O", "O", "O", "O", "O", "O", "O", "O", "O", "O", "Al", "Al", "Al", "Al", "Al", "Al", "O", "O", "O", "O", "O", "O", "Y", "Y", "Y", "Y", "Y", "Y", "O", "O", "O", "O", "O", "O", "O", "O", "O", "O", "O", "O", "Al", "Al", "Al", "Rh", "Rh", "Rh", "Rh", "Rh", "Rh", "Rh", "Rh", "Rh", "Rh", "Rh", "Rh", "Rh", "Rh", "Rh", "Rh", "Rh", "Rh", "Rh", "Rh", "Rh", "Rh", "Rh", "Rh", "Rh", "Rh", "Rh", "Rh", "Rh", "Rh", "Rh", "Rh", "Rh", "Rh", "Rh", "Rh", "Rh", "Rh", "Rh", "Rh", "Rh", "Rh", "Rh", "Rh", "Rh", "Rh", "Rh", "Rh", "Rh", "Rh", "Rh", "Rh"], "positions_angstrom": [[-2.308, 7.611, 5.73], [-7.476, 7.611, 5.73], [-2.308, 2.301, 5.73], [-2.558, 5.991, 5.5], [-7.726, 5.991, 5.5], [2.611, 5.991, 5.5], [-6.074, 3.211, 5.828], [-6.074, 8.521, 5.828], [-0.906, 3.211, 5.828], [-7.723, 5.021, 7.372], [2.614, 5.021, 7.372], [-2.554, 5.021, 7.372], [0.01, 7.695, 7.584], [-5.159, 7.695, 7.584], [0.01, 2.385, 7.584], [-4.74, 5.485, 7.537], [-9.908, 5.485, 7.537], [0.429, 5.485, 7.537], [-3.049, 8.107, 7.29], [2.119, 2.796, 7.29], [-3.049, 2.796, 7.29], [-6.272, 3.738, 9.005], [-6.272, 9.049, 9.005], [-1.104, 3.738, 9.005], [-1.581, 6.417, 8.958], [-6.75, 6.417, 8.958], [-1.581, 1.106, 8.958], [-2.574, 7.971, 9.37], [-7.742, 7.971, 9.37], [-2.574, 2.661, 9.37], [-5.183, 5.302, 9.292], [5.154, 5.302, 9.292], [-0.015, 5.302, 9.292], [-3.675, 9.476, 9.636], [1.494, 4.165, 9.636], [-3.675, 4.165, 9.636], [-4.096, 6.883, 9.689], [1.072, 1.573, 9.689], [1.072, 6.883, 9.689], [-5.107, 8.246, 11.189], [0.062, 2.936, 11.189], [-5.107, 2.936, 11.189], [-2.66, 5.581, 11.145], [-7.829, 5.581, 11.145], [2.508, 5.581, 11.145], [-2.142, 7.848, 11.182], [-7.311, 7.848, 11.182], [-2.142, 2.537, 11.182], [-5.605, 5.204, 11.152], [4.732, 5.204, 11.152], [-0.437, 5.204, 11.152], [-4.102, 6.868, 12.687], [1.067, 1.557, 12.687], [1.067, 6.868, 12.687], [-3.651, 9.523, 12.687], [1.517, 4.212, 12.687], [-3.651, 4.212, 12.687], [-5.168, 5.31, 13.01], [0.0, 0.0, 13.01], [-0.0, 5.31, 13.01], [-2.584, 7.966, 13.01], [2.584, 2.655, 13.01], [-2.584, 2.655, 13.01], [-1.518, 6.409, 13.333], [-6.686, 6.409, 13.333], [-1.52, 1.096, 13.337], [-6.23, 3.755, 13.333], [-6.236, 9.063, 13.335], [-1.061, 3.753, 13.334], [-7.686, 5.045, 14.863], [2.645, 5.024, 14.864], [-2.514, 5.043, 14.863], [-0.064, 7.694, 14.868], [-5.229, 7.693, 14.862], [-0.081, 2.372, 14.87], [-4.713, 5.438, 14.856], [-9.893, 5.421, 14.86], [0.448, 5.438, 14.857], [-3.019, 8.098, 14.881], [2.127, 2.766, 14.882], [-3.023, 2.787, 14.88], [-6.225, 3.793, 16.339], [-6.24, 9.067, 16.351], [-1.065, 3.786, 16.343], [-1.509, 6.409, 16.336], [-6.669, 6.414, 16.326], [-1.524, 1.078, 16.331], [-2.535, 7.998, 16.752], [2.596, 2.64, 16.75], [-2.542, 2.674, 16.746], [-5.189, 5.315, 16.691], [-5.202, 10.601, 16.695], [-0.021, 5.307, 16.696], [-3.676, 9.541, 17.107], [1.493, 4.233, 17.09], [-3.666, 4.25, 17.104], [-4.111, 6.866, 17.076], [1.019, 1.526, 17.094], [1.04, 6.875, 17.078], [-5.143, 8.205, 18.557], [0.114, 2.918, 18.64], [-5.024, 2.985, 18.614], [-2.695, 5.731, 18.609], [-7.94, 5.636, 18.69], [2.43, 5.69, 18.602], [-1.993, 7.823, 18.506], [-7.293, 7.757, 18.522], [-2.027, 2.476, 18.492], [-5.754, 5.198, 18.656], [4.536, 5.09, 18.634], [-0.549, 5.19, 18.658], [-4.318, 6.976, 20.128], [0.694, 1.486, 20.19], [0.981, 6.948, 20.103], [-8.976, 4.246, 20.105], [1.357, 4.224, 20.132], [-3.679, 4.421, 20.115], [-5.112, 5.45, 20.318], [-0.091, -0.077, 20.34], [0.105, 5.456, 20.304], [-7.507, 11.236, 22.294], [-3.657, 14.206, 22.171], [-4.821, 11.839, 22.337], [-9.399, 13.028, 22.186], [-10.712, 10.732, 22.538], [-6.569, 13.654, 22.317], [-12.16, 12.777, 22.278], [-8.252, 15.533, 22.172], [-13.725, 14.852, 22.158], [-14.859, 12.452, 22.247], [-11.06, 15.133, 22.336], [-16.528, 14.399, 22.224], [-12.464, 17.322, 22.275], [-6.416, 12.083, 24.458], [-7.609, 9.622, 24.445], [-3.582, 12.539, 24.466], [-8.135, 14.045, 24.409], [-9.199, 11.628, 24.451], [-5.263, 14.497, 24.496], [-10.839, 13.621, 24.454], [-12.215, 11.173, 24.471], [-12.476, 15.711, 24.434], [-13.636, 13.305, 24.431], [-9.681, 16.118, 24.429], [-15.202, 15.354, 24.407], [-16.365, 12.86, 24.439], [-5.158, 12.96, 26.597], [-6.351, 10.509, 26.597], [-7.543, 8.058, 26.597], [-6.748, 15.003, 26.597], [-7.941, 12.552, 26.597], [-9.134, 10.101, 26.597], [-9.531, 14.594, 26.597], [-10.724, 12.143, 26.597], [-11.122, 16.637, 26.597], [-12.314, 14.186, 26.597], [-13.507, 11.735, 26.597], [-13.904, 16.228, 26.597], [-15.097, 13.777, 26.597], [-7.808, 11.054, 28.784], [-3.833, 13.913, 28.784], [-5.025, 11.462, 28.784], [-9.399, 13.096, 28.784], [-10.591, 10.645, 28.784], [-6.616, 13.505, 28.784], [-12.182, 12.688, 28.784], [-8.206, 15.547, 28.784], [-13.772, 14.73, 28.784], [-14.965, 12.279, 28.784], [-10.989, 15.139, 28.784], [-16.555, 14.322, 28.784], [-12.579, 17.181, 28.784]]}, "structure_relaxed_by_DFT": {"cell_angstrom": [[5.168, 5.31, 0.0], [-10.337, 5.31, 0.0], [0.0, 0.0, 34.284]], "elements": ["Al", "Al", "Al", "O", "O", "O", "O", "O", "O", "Y", "Y", "Y", "Y", "Y", "Y", "O", "O", "O", "O", "O", "O", "O", "O", "O", "O", "O", "O", "Al", "Al", "Al", "Al", "Al", "Al", "O", "O", "O", "O", "O", "O", "Y", "Y", "Y", "Y", "Y", "Y", "O", "O", "O", "O", "O", "O", "O", "O", "O", "O", "O", "O", "Al", "Al", "Al", "Al", "Al", "Al", "O", "O", "O", "O", "O", "O", "Y", "Y", "Y", "Y", "Y", "Y", "O", "O", "O", "O", "O", "O", "O", "O", "O", "O", "O", "O", "Al", "Al", "Al", "Al", "Al", "Al", "O", "O", "O", "O", "O", "O", "Y", "Y", "Y", "Y", "Y", "Y", "O", "O", "O", "O", "O", "O", "O", "O", "O", "O", "O", "O", "Al", "Al", "Al", "Rh", "Rh", "Rh", "Rh", "Rh", "Rh", "Rh", "Rh", "Rh", "Rh", "Rh", "Rh", "Rh", "Rh", "Rh", "Rh", "Rh", "Rh", "Rh", "Rh", "Rh", "Rh", "Rh", "Rh", "Rh", "Rh", "Rh", "Rh", "Rh", "Rh", "Rh", "Rh", "Rh", "Rh", "Rh", "Rh", "Rh", "Rh", "Rh", "Rh", "Rh", "Rh", "Rh", "Rh", "Rh", "Rh", "Rh", "Rh", "Rh", "Rh", "Rh", "Rh"], "positions_angstrom": [[-2.308, 7.611, 5.73], [-7.476, 7.611, 5.73], [-2.308, 2.301, 5.73], [-2.558, 5.991, 5.5], [-7.726, 5.991, 5.5], [2.611, 5.991, 5.5], [-6.074, 3.211, 5.828], [-6.074, 8.521, 5.828], [-0.906, 3.211, 5.828], [-7.723, 5.021, 7.372], [2.614, 5.021, 7.372], [-2.554, 5.021, 7.372], [0.01, 7.695, 7.584], [-5.159, 7.695, 7.584], [0.01, 2.385, 7.584], [-4.74, 5.485, 7.537], [-9.908, 5.485, 7.537], [0.429, 5.485, 7.537], [-3.049, 8.107, 7.29], [2.119, 2.796, 7.29], [-3.049, 2.796, 7.29], [-6.272, 3.738, 9.005], [-6.272, 9.049, 9.005], [-1.104, 3.738, 9.005], [-1.581, 6.417, 8.958], [-6.75, 6.417, 8.958], [-1.581, 1.106, 8.958], [-2.574, 7.971, 9.37], [-7.742, 7.971, 9.37], [-2.574, 2.661, 9.37], [-5.183, 5.302, 9.292], [5.154, 5.302, 9.292], [-0.015, 5.302, 9.292], [-3.675, 9.476, 9.636], [1.494, 4.165, 9.636], [-3.675, 4.165, 9.636], [-4.096, 6.883, 9.689], [1.072, 1.573, 9.689], [1.072, 6.883, 9.689], [-5.107, 8.246, 11.189], [0.062, 2.936, 11.189], [-5.107, 2.936, 11.189], [-2.66, 5.581, 11.145], [-7.829, 5.581, 11.145], [2.508, 5.581, 11.145], [-2.142, 7.848, 11.182], [-7.311, 7.848, 11.182], [-2.142, 2.537, 11.182], [-5.605, 5.204, 11.152], [4.732, 5.204, 11.152], [-0.437, 5.204, 11.152], [-4.102, 6.868, 12.687], [1.067, 1.557, 12.687], [1.067, 6.868, 12.687], [-3.651, 9.523, 12.687], [1.517, 4.212, 12.687], [-3.651, 4.212, 12.687], [-5.168, 5.31, 13.01], [0.0, 0.0, 13.01], [0.0, 5.31, 13.01], [-2.584, 7.966, 13.01], [2.584, 2.655, 13.01], [-2.584, 2.655, 13.01], [-1.513, 6.409, 13.328], [-6.681, 6.409, 13.33], [-1.516, 1.094, 13.332], [-6.231, 3.756, 13.33], [-6.236, 9.062, 13.332], [-1.061, 3.753, 13.329], [-7.684, 5.04, 14.846], [2.649, 5.017, 14.848], [-2.508, 5.039, 14.845], [-0.05, 7.69, 14.848], [-5.218, 7.689, 14.844], [-0.07, 2.366, 14.851], [-4.708, 5.429, 14.844], [-9.892, 5.41, 14.847], [0.456, 5.43, 14.845], [-3.007, 8.086, 14.868], [2.138, 2.752, 14.873], [-3.008, 2.778, 14.869], [-6.211, 3.785, 16.335], [-6.23, 9.054, 16.343], [-1.046, 3.781, 16.332], [-1.492, 6.403, 16.324], [-6.657, 6.4, 16.328], [-1.512, 1.07, 16.32], [-2.524, 7.989, 16.723], [2.602, 2.635, 16.727], [-2.521, 2.673, 16.719], [-5.166, 5.307, 16.664], [-5.191, 10.596, 16.671], [-0.002, 5.303, 16.669], [-3.664, 9.528, 17.064], [1.516, 4.23, 17.062], [-3.643, 4.244, 17.072], [-4.09, 6.856, 17.045], [1.032, 1.514, 17.068], [1.061, 6.871, 17.045], [-5.149, 8.187, 18.502], [0.129, 2.918, 18.6], [-5.016, 2.97, 18.555], [-2.649, 5.719, 18.552], [-7.88, 5.601, 18.596], [2.459, 5.697, 18.553], [-1.987, 7.818, 18.486], [-7.295, 7.733, 18.507], [-2.008, 2.477, 18.468], [-5.695, 5.189, 18.614], [4.563, 5.082, 18.592], [-0.506, 5.199, 18.614], [-4.376, 7.008, 20.137], [0.608, 1.522, 20.222], [1.027, 6.967, 20.073], [-8.914, 4.278, 20.065], [1.386, 4.228, 20.1], [-3.598, 4.456, 20.105], [-5.068, 5.425, 20.28], [-0.051, -0.102, 20.284], [0.149, 5.473, 20.257], [-7.734, 11.304, 22.305], [-3.792, 14.242, 22.151], [-5.0, 11.853, 22.29], [-9.564, 13.138, 22.138], [-10.86, 10.783, 22.435], [-6.727, 13.694, 22.306], [-12.271, 12.862, 22.277], [-8.34, 15.614, 22.176], [-13.825, 14.901, 22.156], [-15.013, 12.507, 22.21], [-11.167, 15.263, 22.297], [-16.633, 14.534, 22.192], [-12.603, 17.418, 22.261], [-6.559, 12.155, 24.422], [-7.76, 9.705, 24.415], [-3.743, 12.607, 24.412], [-8.244, 14.141, 24.398], [-9.363, 11.709, 24.405], [-5.389, 14.582, 24.441], [-10.954, 13.737, 24.403], [-12.296, 11.288, 24.441], [-12.597, 15.814, 24.406], [-13.772, 13.38, 24.39], [-9.791, 16.216, 24.39], [-15.32, 15.436, 24.376], [-16.501, 12.955, 24.39], [-5.304, 13.04, 26.547], [-6.497, 10.589, 26.547], [-7.69, 8.138, 26.547], [-6.895, 15.083, 26.547], [-8.087, 12.632, 26.547], [-9.28, 10.181, 26.547], [-9.678, 14.674, 26.547], [-10.87, 12.223, 26.547], [-11.268, 16.717, 26.547], [-12.461, 14.266, 26.547], [-13.653, 11.815, 26.547], [-14.051, 16.308, 26.547], [-15.244, 13.857, 26.547], [-7.955, 11.134, 28.734], [-3.979, 13.994, 28.734], [-5.172, 11.543, 28.734], [-9.545, 13.177, 28.734], [-10.738, 10.726, 28.734], [-6.762, 13.585, 28.734], [-12.328, 12.768, 28.734], [-8.352, 15.628, 28.734], [-13.918, 14.811, 28.734], [-15.111, 12.36, 28.734], [-11.136, 15.219, 28.734], [-16.702, 14.402, 28.734], [-12.726, 17.262, 28.734]]}, "notes_on_the_results": {"warnings": ["The film wasn't laid on the reconstruction whose surface energy is given, but on a costlier one. On the lower one its height, its structure and any barrier could differ a good deal."], "why_null": "Values of work_of_adhesion_J_per_m2, work_to_part_J_per_m2, work_to_part_before_sides_relax_J_per_m2, work_to_part_by_PET_MAD_J_per_m2, given_back_as_sides_relax_J_per_m2, contact_angle_degrees, electron_barrier_with_HSE06_edges_eV and barrier_range_over_the_middle_atoms_eV that aren't known to be sound are left out."}, "run_times": ["search of a film's placings with PET-MAD (172 atoms): 145 s on 16 vCPUs (Intel Xeon).", "r²SCAN+rVV10 relaxation of a slab, 5 runs (52 to 172 atoms): 77 to 1,396 s each on 16 vCPUs (AMD EPYC, Intel Xeon).", "r²SCAN+rVV10 levels of a slab (172 atoms): 199 s on 16 vCPUs (AMD EPYC)."]}